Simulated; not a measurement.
{"formula": "BaTiO3", "space_group": "Pm-3m", "property": "relaxed structure and ground state", "method": {"name": "MS2", "program": "VASP 6.6.1", "in_general": "The crystal is relaxed with density functional theory in VASP, a plane-wave PAW code, using MS2, a meta-GGA functional, with spin. DFT starts from a learned potential's guess (PET-MAD or PET-OMat) where that lies near the starting structure, and from the starting structure too where the guess goes far. A few collinear magnetic orders are tried wherever a moment survives, and the relaxation keeps the starting symmetry unless such an order lowers it. All this is at 0 K, for perfectly ordered crystals, without zero-point energy, spin–orbit coupling, a Hubbard U or long-range dispersion forces. VASP gives the energies, forces and stresses, and our own optimiser moves the atoms and the cell, with the stress corrected for the finite cutoff. In our tests, runs on one structure settled in states up to 0.17 eV per atom apart, and volumes were up to 8% too small."}, "values": {"volume_Å3_per_atom": 12.68, "density_g_per_cm3": 6.11, "formation_energy_eV_per_atom": -3.253, "band_gap_eV": 2.11, "least_direct_gap_eV": 2.24, "magnetic_order": "none"}, "structure": {"cell": {"a": 3.988}, "sites": [["Ba", "1a", 0, 0, 0], ["Ti", "1b", 0.5, 0.5, 0.5], ["O", "3c", 0, 0.5, 0.5]], "relaxed_in": "MS2", "starting_structure": "a calculated one from the Materials Project", "before_relaxation": {"space_group": "Pm-3m", "cell": {"a": 3.993}, "sites": [["Ba", "1a", 0, 0, 0], ["Ti", "1b", 0.5, 0.5, 0.5], ["O", "3c", 0, 0.5, 0.5]]}}, "measured": ["Measured at 298 K, in space group P4mm: a = 3.990 Å and c = 4.023 Å (Aimi et al., Journal of the Ceramic Society of Japan, 2020; COD 1559964). The relaxed volume is 1.0% smaller. The relaxed crystal is more symmetric than the measured one: its cell's shape differs by strains of up to 0.6%, and its atoms are displaced by up to 0.11 Å."], "notes_on_the_results": {"notes": ["Relaxed BaTiO₃: space group Pm-3m, 5 atoms in the primitive cell, 12.68 Å³ per atom, 6.11 g/cm³", "Neighbours: Ba has 12 O at 2.82 Å [BaO₁₂ cuboctahedron]. Ti has 6 O at 1.99 Å [TiO₆ octahedron]. O has 2 Ti at 1.99 Å (180° apart) and 4 Ba at 2.82 Å. The shortest Ba–Ti distance is 3.45 Å, Ba–Ba 3.99 Å and Ti–Ti 3.99 Å.", "Formation energy: −3.253 eV per atom, from bcc Ba (space group Im-3m), hcp Ti (space group P6_3/mmc) and O₂ molecules.", "Magnetism: no moments survive from a start with parallel spins.", "Band gap (MS2): 2.11 eV, indirect, from R to Γ. The least direct gap is 2.24 eV, at Γ."]}, "run_times": {"this_calculation": ["The learned potential PET-MAD, first guess at the structure, which DFT may not use (5 atoms): 10 s on 4 vCPUs (AMD EPYC).", "VASP, MS2 single point, 2 runs (5 atoms): 32 s (500 k-points) and 53 s (5×5×5 k-mesh, spin-polarised, light settings) on 4 vCPUs (AMD EPYC).", "The learned potential PET-OMat, finite-difference Hessian to precondition DFT's relaxation (5 atoms): 8 s on 4 vCPUs (AMD EPYC).", "VASP, MS2 relaxation (5 atoms, 5×5×5 k-mesh, 3 steps): 56 s on 4 vCPUs (AMD EPYC).", "VASP, MS2 single point with band energies (5 atoms, 128 k-points, bands at 49 k-points): 77 s on 4 vCPUs (AMD EPYC).", "Together these used 16 vCPU-minutes."]}}